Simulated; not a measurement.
{"formula": "Y2MgHfO6", "space_group": "P2_1/c", "property": "large polarons", "method": {"name": "r²SCAN, by Fröhlich's model and Feynman's solution of it, from the band masses, the Born charges and the vibrations at Γ", "program": "dft", "known_error": "In our tests on six simple semiconductors and halides, the electrons' coupling lay within 20% of the value that follows from measurements in five (listed by Devreese, arXiv:cond-mat/0004497) and was half of it in CuCl (whose measured phonon we took from memory), and holes, edges of d or f bands and compounds of Pb, Bi or Po weren't tested."}, "notes": ["Spin–orbit coupling is left out. Where an edge is made of the levels of Hf, other than s levels, it can change that carrier's mass severalfold, and the other values change with the mass.", "Masses are in electron masses, at the polar phonons' energy from each band edge, and α is the Fröhlich coupling. The model leaves out short-range forces, which can trap a carrier whatever its α.", "Here k is in the reciprocal vectors of the cell that is given.", "The remaining notes are on the crystal's structure and ground state.", "The gap in r²SCAN is typically 20 to 30% too narrow, by our tests."], "values": {"electron_frohlich_coupling": 3.2, "electron_polaron_binding_meV": 231, "electron_polaron_mass_m_e": 2.6, "hole_frohlich_coupling": 4.42, "hole_polaron_binding_meV": 331, "hole_polaron_mass_m_e": null, "mean_longitudinal_polar_phonon_meV": 69}, "structure": {"cell": {"a": 5.397, "b": 5.677, "c": 9.487, "beta": 123.67}, "sites": [["Y", "4e", 0.225, 0.0629, 0.7466], ["Mg", "2a", 0, 0, 0], ["Hf", "2d", 0.5, 0, 0.5], ["O", "4e", 0.1295, 0.1941, 0.4373], ["O", "4e", 0.2372, 0.6985, 0.4295], ["O", "4e", 0.3808, 0.0547, 0.2526]], "relaxed_in": "r²SCAN", "starting_structure": "a guess, made by putting other elements into a known structure and scaling its cell"}, "ground_state": {"method": "r²SCAN", "program": "dft", "energy_above_hull_meV_per_atom": 37, "magnetic_order": "none"}, "notes_on_the_results": {"notes": ["ε∞ is 4.02 and ε₀ is 21.6, and 1/ε∞ − 1/ε₀, as a mean over directions, is 0.202. The longitudinal polar modes that screen most lie between 39 and 85 meV.", "Electrons, at the zone-boundary point k = (0.5, 0, 0): the conductivity mass is 1.3, and α uses ⟨√m⟩² = 1.2. Summed over the polar modes, α is 3.20, and with a mean phonon of 69 meV the length √(ħ/2mω) is 6.7 Å. The polaron is bound by 231 meV, and its mass is 2.6.", "Holes, at Γ: the conductivity mass is 2.3, and α uses ⟨√m⟩² = 2.5. Summed over the polar modes, α is 4.42, and with a mean phonon of 70 meV the length √(ħ/2mω) is 4.7 Å. The polaron is bound by 331 meV, and its mass is 11. With the band's anisotropy, the coupling adds to the polaron's mass, to first order, as α = 6.46 would in a round band. By direction and band, the masses run from about 0.47 to 6.2 or more, so one mass stands for them only roughly. The polaron's mass counts as no value, since at so strong a coupling it rises steeply with any error in α, and the carrier may trap itself.", "Each band within 0.12 eV of an edge is calculated out to 0.4 Å⁻¹ from it, and interpolated smoothly between the calculated directions. The conductivity mass is from the carriers' mean squared speed in those bands, by Boltzmann's weights. Their kT is set to two fifths of the phonons' energy, so that a parabolic band's current would be carried at that energy.", "For the coupling and the range of masses, a band is taken as a parabola in each direction, which understates α and the polaron's mass where it flattens further out. Where it doesn't reach the phonons' energy, the parabola is fitted where it comes nearest to that, and is rough. In the coupling, a split-off band counts by its Boltzmann factor at 300 K, or is left out if it's over 0.04 eV away and flat in some direction. A polaron's mass is the conductivity mass times the factor that Feynman's whole solution gives for the ellipsoid that best fits its band."]}, "run_times": {"this_property": ["r²SCAN DFPT Γ-point phonons, permittivity and Born charges with their ground state (20 atoms, 36 k-points, further k-points of its own for the field's response): 95 s on 16 vCPUs (Intel Xeon).", "r²SCAN single point with band energies, 2 runs (20 atoms, 36 k-points, bands at 105 k-points): 12 to 21 s each on 16 vCPUs (Intel Xeon).", "Together these used 34 vCPU-minutes."]}}